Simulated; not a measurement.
{"material": "amorphous SiO₂/largely crystalline HfO₂ with an oxide layer of 50% Dy and 50% Pr", "family": "dipole layers between amorphous silica and largely crystalline hafnia", "design": {"dopant": "Pr", "codopant": "Dy", "share": 50}, "added_cations_1e14_per_cm2": {"Dy": 3.63, "Pr": 3.63}, "method": "Learned potentials made this structure. NEP89 quenched the two films, and PET-MAD relaxed them, and then, with every mass set to 25 u, melted the middle of the stack at 5000 K, held it at 3200 K for 4.5 ps, cooled it to 1400 K in 9 ps and then to 100 K, and relaxed it. r²SCAN in our DFT code at 500 eV (PAW, Γ point, dipole correction) then relaxed it for up to 12 steps, towards 0.12 eV/Å. Atoms tagged 0 stayed where the potentials put them, and those tagged 2 moved as one body. The undoped stacks' and crystalline oxides' values were calculated beforehand in our DFT code, with the same PAW files. A threshold shift is the vacuum step of a blank, which is the same stack with a layer of HfO₂, less this stack's. The learned potential is poor for open 4f shells, so it melted Y in place of Dy, and only the DFT relaxation tells the two apart. There Dy is trivalent, with its 4f electrons held in the core, so their levels are left out of the gap. The learned potential is poor for open 4f shells, so it melted La in place of Pr, and only the DFT relaxation tells the two apart. There Pr is trivalent, with its 4f electrons held in the core, so their levels are left out of the gap.", "check_against_measurements": "This method missed its check: for six elements, differences between mean shifts were 0.32 V off, where 0.25 was allowed and predicting no change gives 0.44. That supports a large change's direction, and not its size. The other quantities are unchecked. Measured with Dy alone, in other stacks: about −0.25 V from a 1 nm cap, of which an unknown share reached the interface (Van Elshocht et al., Journal of Vacuum Science and Technology B 27, 209, 2009). No measured shift was compared for Pr.", "limits": "There is no silicon channel, gate metal or fixed charge, and the layer was put at the interface by hand. The potentials have no explicit long-range electrostatics. PET-MAD's energies favour large dipoles more than r²SCAN's do, so it probably exaggerates differences between layers. The slab's free faces can set its gap. The melt's height is fixed by an assumed volume for each oxide, which the added thickness mostly repeats.", "note": "This is one small glass. Its step scatters from glass to glass by 0.6 to 1.2 V, depending on the layer, so only the mean of many is a prediction. A state's shares are as our DFT code divides it among the atoms, and another division would give other shares.", "caution": "Some of these results are doubtful; see the notes after them.", "zero_of_the_shifts": "The blank only adds HfO₂ to HfO₂, which should shift nothing, yet its vacuum step lies 0.26 ± 0.05 V from that of the stack with no layer, for an unknown cause. So the zero of these shifts is unsure by about that much, and those from the blank were mostly more negative than the measured ones.", "threshold_shift_of_all_cells_V": {"mean": -0.549, "standard_error": 0.068, "cells": 128, "mean_from_the_stack_with_no_layer": -0.284}, "r2SCAN": {"vacuum_step_hafnia_less_silica_eV": 0.661, "slab_gap_eV": 3.459, "highest_filled_state_shares": {"O": 0.95, "Si": 0.0, "Hf": 0.04, "Pr": 0.0, "Dy": 0.0}, "lowest_empty_state_shares": {"O": 0.65, "Si": 0.16, "Hf": 0.05, "Pr": 0.07, "Dy": 0.08}, "threshold_shift_V": -2.049, "largest_force_left_eV_per_angstrom": 0.591, "dopants": {"Dy": {"effective_coordination_number": 5.3, "oxygen_bond_angstrom": 2.255, "share_of_its_oxygens_on_Si": 0.37, "share_of_its_oxygens_on_Hf": 0.63}, "Pr": {"effective_coordination_number": 5.79, "oxygen_bond_angstrom": 2.459, "share_of_its_oxygens_on_Si": 0.39, "share_of_its_oxygens_on_Hf": 0.78}}, "Si_O_Si_bridges": 40, "oxygens_on_one_Si": 16, "O_O_bonds": 0}, "structure_from_the_learned_potentials": {"cell_angstrom": [10.5, 10.5, 29.0], "elements": "O O O Si O O Si Si O O O O O O Si O O Si Si O O O Si O O Si Si Si Si O O O Si Si O O O O O O O O O Si O Si O O O O O O Si Si Si O Si O Si O Si O O Si O Si Si O O O O O O O Hf O O O Hf O O O Hf O O O O Hf Hf Hf O Hf Hf Hf O Hf Hf O Hf O Hf Hf O O O Hf Hf O O O O O Hf O O O Hf O O O Hf Hf O Hf O Hf Hf O O O O O O O O O Hf O O O O O O O Pr O Dy O O O Pr O O O O O O Pr Dy Pr O Dy O Dy", "tags": "00101011101100111000011000001111010101111000110011001100011111110000110021212221121112122211212111211121221221111212221222212111111222112222121211111111111111111111", "positions_angstrom": [[1.993, 1.491, 8.7], [4.124, 2.274, 7.304], [0.896, 5.864, 9.725], [9.264, 4.665, 5.779], [8.943, 9.093, 9.943], [5.684, 2.677, 5.272], [3.306, 8.339, 11.497], [3.835, 4.145, 10.906], [8.203, 0.982, 10.131], [8.797, 4.752, 7.334], [7.203, 9.395, 12.49], [9.995, 8.438, 12.173], [2.145, 7.383, 7.764], [10.11, 0.345, 8.456], [6.025, 6.085, 9.672], [0.327, 0.158, 11.183], [3.607, 3.147, 9.651], [0.971, 0.713, 7.693], [4.201, 2.12, 5.698], [4.209, 0.537, 5.336], [8.827, 8.846, 5.789], [4.401, 3.187, 12.092], [8.664, 10.396, 9.04], [0.707, 1.694, 6.41], [6.186, 9.282, 5.768], [2.077, 8.446, 6.531], [9.853, 7.606, 6.099], [4.667, 9.713, 6.156], [5.665, 2.16, 12.206], [5.088, 0.612, 11.963], [7.08, 6.596, 10.74], [6.636, 4.875, 8.729], [0.854, 7.152, 8.728], [1.676, 2.112, 14.698], [7.365, 2.613, 7.403], [4.714, 5.402, 10.457], [4.688, 10.034, 7.745], [5.361, 7.403, 8.826], [2.525, 6.928, 11.592], [0.89, 8.389, 9.806], [6.454, 2.276, 13.581], [10.065, 7.369, 7.725], [2.804, 2.816, 5.125], [7.881, 3.848, 8.321], [2.403, 9.312, 12.399], [8.225, 2.462, 10.804], [1.689, 9.894, 7.136], [1.978, 3.761, 7.402], [0.295, 5.777, 12.473], [3.52, 9.016, 9.98], [3.549, 8.567, 5.856], [7.71, 10.076, 7.792], [4.921, 8.978, 9.048], [1.398, 5.759, 11.297], [2.926, 2.761, 8.271], [8.186, 3.61, 5.106], [1.425, 3.113, 6.016], [6.016, 9.644, 10.053], [5.739, 7.128, 16.177], [7.677, 5.15, 13.578], [5.848, 9.628, 11.681], [2.319, 1.541, 13.359], [6.622, 2.684, 11.007], [10.348, 9.159, 10.779], [9.304, 6.249, 5.363], [7.235, 2.443, 5.781], [7.643, 9.903, 6.182], [7.726, 0.898, 5.49], [8.726, 3.459, 9.63], [2.319, 4.43, 11.408], [0.268, 4.088, 5.446], [0.856, 7.983, 5.547], [8.272, 4.87, 23.841], [9.567, 8.356, 20.246], [1.728, 3.117, 23.465], [7.43, 0.181, 19.003], [8.27, 1.37, 23.837], [0.256, 10.118, 22.08], [9.642, 8.367, 22.367], [9.826, 1.35, 20.335], [7.308, 7.028, 16.515], [0.254, 3.119, 22.078], [5.206, 6.676, 19.505], [4.953, 1.428, 20.111], [6.827, 5.403, 19.532], [2.979, 10.125, 21.882], [4.306, 8.422, 20.224], [1.728, 10.118, 23.468], [1.728, 6.616, 23.461], [6.979, 6.617, 23.469], [0.86, 9.22, 15.466], [10.388, 0.348, 16.373], [4.394, 8.37, 22.364], [2.217, 9.035, 19.703], [3.022, 8.37, 23.834], [8.398, 6.668, 19.779], [6.37, 4.029, 14.71], [5.382, 0.499, 17.453], [6.975, 3.117, 23.466], [4.498, 3.402, 15.254], [9.671, 3.09, 19.407], [3.284, 5.002, 15.379], [0.58, 1.369, 23.894], [1.731, 3.757, 14.727], [3.023, 4.867, 23.832], [9.642, 1.368, 22.366], [9.346, 10.146, 19.345], [5.831, 8.372, 23.894], [5.504, 3.117, 22.076], [1.936, 7.426, 18.574], [9.193, 7.621, 14.42], [9.592, 1.507, 17.79], [5.537, 10.144, 19.286], [2.981, 6.619, 21.878], [2.794, 4.916, 17.209], [5.507, 6.62, 22.079], [4.39, 1.367, 22.366], [0.581, 4.871, 23.891], [9.486, 4.932, 20.282], [8.23, 10.118, 21.883], [6.978, 10.118, 23.466], [9.64, 4.868, 22.366], [8.273, 8.368, 23.839], [6.044, 3.458, 19.811], [0.582, 8.365, 23.892], [1.01, 5.732, 17.785], [9.183, 7.566, 16.41], [7.846, 3.424, 15.782], [5.397, 3.185, 18.012], [7.786, 3.0, 18.914], [5.228, 8.468, 15.472], [8.229, 6.618, 21.883], [0.257, 6.617, 22.072], [5.83, 4.868, 23.891], [6.768, 7.989, 19.513], [0.2, 6.061, 15.933], [4.393, 4.868, 22.362], [5.828, 1.367, 23.892], [2.976, 3.114, 21.879], [3.021, 1.37, 23.842], [4.525, 4.845, 20.222], [8.226, 3.122, 21.882], [9.578, 6.517, 18.148], [5.509, 10.119, 22.073], [8.967, 0.394, 13.251], [9.052, 2.52, 12.17], [0.895, 7.684, 13.878], [2.705, 6.918, 14.912], [8.594, 0.384, 15.456], [3.432, 9.992, 18.507], [3.536, 2.076, 17.872], [2.027, 1.292, 16.091], [9.365, 9.286, 17.412], [0.038, 1.812, 14.671], [5.334, 5.795, 15.29], [0.629, 3.881, 18.331], [0.873, 10.165, 18.855], [9.715, 4.218, 14.323], [7.341, 1.62, 17.166], [3.216, 8.896, 16.306], [4.83, 7.043, 17.569], [8.067, 7.167, 12.551], [4.836, 8.39, 12.069], [2.383, 0.767, 11.478]]}, "structure_after_r2SCAN": {"cell_angstrom": [10.5, 10.5, 29.0], "elements": "O O O Si O O Si Si O O O O O O Si O O Si Si O O O Si O O Si Si Si Si O O O Si Si O O O O O O O O O Si O Si O O O O O O Si Si Si O Si O Si O Si O O Si O Si Si O O O O O O O Hf O O O Hf O O O Hf O O O O Hf Hf Hf O Hf Hf Hf O Hf Hf O Hf O Hf Hf O O O Hf Hf O O O O O Hf O O O Hf O O O Hf Hf O Hf O Hf Hf O O O O O O O O O Hf O O O O O O O Pr O Dy O O O Pr O O O O O O Pr Dy Pr O Dy O Dy", "tags": "00101011101100111000011000001111010101111000110011001100011111110000110021212221121112122211212111211121221221111212221222212111111222112222121211111111111111111111", "positions_angstrom": [[1.993, 1.491, 8.7], [4.124, 2.274, 7.304], [0.853, 5.928, 9.782], [9.264, 4.665, 5.779], [8.911, 9.07, 9.89], [5.684, 2.677, 5.272], [3.338, 8.373, 11.512], [3.872, 4.185, 10.852], [8.223, 1.001, 10.112], [8.797, 4.752, 7.334], [7.225, 9.524, 12.398], [10.104, 7.98, 11.854], [2.145, 7.383, 7.764], [10.11, 0.345, 8.456], [6.033, 6.127, 9.614], [0.246, 0.021, 11.279], [3.632, 3.121, 9.647], [0.971, 0.713, 7.693], [4.201, 2.12, 5.698], [4.209, 0.537, 5.336], [8.827, 8.846, 5.789], [4.508, 3.362, 12.083], [8.657, 10.406, 9.041], [0.707, 1.694, 6.41], [6.186, 9.282, 5.768], [2.077, 8.446, 6.531], [9.853, 7.606, 6.099], [4.667, 9.713, 6.156], [5.707, 2.26, 12.196], [5.103, 0.72, 11.952], [7.067, 6.656, 10.683], [6.646, 4.896, 8.695], [0.854, 7.152, 8.728], [1.8, 2.227, 14.49], [7.365, 2.613, 7.403], [4.695, 5.455, 10.342], [4.688, 10.034, 7.745], [5.376, 7.449, 8.769], [2.552, 6.965, 11.61], [0.937, 8.502, 9.644], [6.503, 2.429, 13.559], [10.065, 7.369, 7.725], [2.804, 2.816, 5.125], [7.881, 3.848, 8.321], [2.433, 9.343, 12.415], [8.265, 2.475, 10.799], [1.689, 9.894, 7.136], [1.978, 3.761, 7.402], [0.419, 5.692, 12.567], [3.522, 9.041, 9.982], [3.549, 8.567, 5.856], [7.71, 10.076, 7.792], [4.921, 9.002, 9.048], [1.428, 5.783, 11.33], [2.926, 2.761, 8.271], [8.186, 3.61, 5.106], [1.425, 3.113, 6.016], [5.994, 9.724, 10.023], [5.727, 7.441, 15.853], [7.77, 5.353, 13.505], [5.845, 9.744, 11.653], [2.387, 1.713, 13.096], [6.66, 2.713, 10.967], [10.33, 9.055, 10.694], [9.304, 6.249, 5.363], [7.235, 2.443, 5.781], [7.643, 9.903, 6.182], [7.726, 0.898, 5.49], [8.756, 3.466, 9.605], [2.359, 4.465, 11.318], [0.268, 4.088, 5.446], [0.856, 7.983, 5.547], [8.474, 5.323, 23.523], [9.814, 8.767, 19.964], [1.929, 3.57, 23.147], [7.526, 0.681, 18.93], [8.471, 1.824, 23.519], [0.458, 10.571, 21.762], [9.844, 8.82, 22.048], [10.104, 1.808, 20.033], [7.316, 7.437, 16.13], [0.456, 3.572, 21.76], [5.402, 7.104, 19.227], [5.056, 1.886, 19.786], [7.027, 5.844, 19.181], [3.181, 10.578, 21.564], [4.432, 8.843, 19.896], [1.93, 10.571, 23.149], [1.93, 7.07, 23.143], [7.181, 7.07, 23.151], [0.816, 9.366, 15.433], [10.547, 0.62, 16.36], [4.596, 8.823, 22.046], [2.274, 9.443, 19.364], [3.224, 8.823, 23.515], [8.604, 7.094, 19.464], [6.469, 4.228, 14.615], [5.578, 0.765, 17.206], [7.177, 3.57, 23.148], [4.593, 3.519, 15.229], [9.841, 3.557, 19.089], [3.398, 5.142, 15.248], [0.781, 1.822, 23.575], [1.86, 3.869, 14.598], [3.224, 5.32, 23.514], [9.844, 1.821, 22.048], [9.399, 10.59, 19.225], [6.033, 8.825, 23.576], [5.706, 3.57, 21.758], [2.077, 7.932, 18.083], [9.12, 8.517, 14.152], [9.739, 1.933, 17.579], [5.656, 10.537, 19.074], [3.183, 7.072, 21.56], [2.866, 5.053, 17.052], [5.708, 7.073, 21.761], [4.591, 1.82, 22.048], [0.783, 5.324, 23.573], [9.704, 5.405, 19.958], [8.432, 10.571, 21.564], [7.179, 10.571, 23.148], [9.842, 5.321, 22.048], [8.474, 8.821, 23.521], [6.202, 3.89, 19.506], [0.783, 8.818, 23.574], [1.075, 6.223, 17.179], [9.134, 8.129, 16.134], [7.971, 3.681, 15.642], [5.713, 3.554, 17.68], [7.975, 3.404, 18.736], [5.134, 8.688, 15.056], [8.431, 7.071, 21.565], [0.458, 7.07, 21.754], [6.032, 5.321, 23.572], [6.951, 8.444, 19.233], [-0.034, 6.422, 15.416], [4.595, 5.321, 22.044], [6.03, 1.82, 23.574], [3.177, 3.567, 21.561], [3.223, 1.823, 23.524], [4.718, 5.292, 19.907], [8.428, 3.575, 21.564], [9.765, 7.056, 17.794], [5.71, 10.572, 21.755], [8.974, 0.362, 13.321], [9.1, 2.552, 12.148], [0.862, 7.788, 13.821], [2.574, 7.027, 15.065], [8.669, 0.682, 15.444], [3.501, 10.457, 18.256], [3.831, 2.392, 17.452], [2.245, 1.377, 15.837], [9.284, 9.7, 17.34], [0.184, 1.908, 14.546], [5.376, 6.004, 15.082], [0.414, 4.473, 17.672], [0.94, 10.544, 18.412], [9.816, 4.254, 14.231], [7.507, 1.949, 17.01], [3.207, 9.204, 16.15], [4.917, 7.425, 17.296], [8.018, 7.306, 12.495], [4.875, 8.462, 12.038], [2.295, 0.706, 11.324]]}, "notes_on_the_results": {"known_limit": "Where our DFT code holds a lanthanide's 4f shell in the core, it uses pslibrary's PAW files with an added f projector. That projector was set by agreement with VASP, so a repeat in VASP isn't wholly independent. "}, "run_times": ["melt and quench of 2 cells with the learned potential PET-MAD, 64 runs (164 atoms): 3,172 to 6,674 s each on 4 vCPUs (AMD EPYC, Intel Xeon).", "r²SCAN relaxation in our DFT code, 128 runs (164 atoms): 151 to 1,107 s each on 16 vCPUs (AMD EPYC, Intel Xeon).", "HSE06 single point in our DFT code, 4 runs (164 atoms): 592 to 872 s each on 16 vCPUs (AMD EPYC, Intel Xeon)."]}